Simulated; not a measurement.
{"property": "capture of carriers at a defect's level", "host": "monoclinic HfO₂", "formula": "HfO2", "space_group": "P2_1/c", "defect": "an interstitial Ni", "symbol": "Ni_i", "level": "(0/-1)", "series": ["Capture at the levels of Ni_i in monoclinic HfO₂", "Capture at the (0/-1) level of Ni_i in monoclinic HfO₂, alone and with a neighbouring defect", "Capture at the (0/-1) level of interstitials in monoclinic HfO₂", "Capture at the (0/-1) level of interstitial Ni, in several hosts"], "method": "Every value is calculated by DFT, and not measured, in our plane-wave PAW DFT code. Each is under its method's name: the screened hybrid HSE06; DD-r²SCAN, which is r²SCAN with a share of 1/ε∞ = 0.22 of unscreened exact exchange; the middle-range hybrid HISS; or plain r²SCAN, whose gap is too narrow. The cell has 144 sites, on r²SCAN's lattice, with one mean-value k-point and smooth cutoffs centred on 510 eV (HSE06 and HISS) and 540 eV (DD-r²SCAN and r²SCAN). Each charge's start came from a search of many sites, shapes and spins in r²SCAN and HSE06. HSE06 relaxed those starts. To find two states that a downhill path joins, one charge's structure is then given the other charge and relaxed. Each method relaxed both states at those spins, and followed each along the line through the minima, with closed shells kept unpolarised. Lower electronic states were searched for at both minima's structures, and not at the other points. The points take a looser SCF tolerance than the default, which moved a test's energy by under 0.2 meV. Where the carrier leaves its orbital on the defect, the difference of the two curves is extended as a straight line. Levels have Kumagai and Oba's correction (Phys. Rev. B 89, 195205), and count from that method's own band edges. The ions beyond the cell are added, as a second vibration that a point charge displaces, to the relaxation energies, Huang–Rhys factors, light, barriers and cross-sections. Cross-sections follow Alkauskas, Yan and Van de Walle (Phys. Rev. B 90, 075202), on each method's anharmonic curves. All take HSE06's electron–phonon coupling with the bands within 26 meV of the edge, uncorrected for the cell's charge, and a point charge's Sommerfeld factor at HSE06's harmonic mean mass. That analysis is by our own code. There is no spin–orbit coupling, dispersion term, vibrational entropy or narrowing of the gap by vibrations.", "lab_check": {"result": "This kind missed most of the marks that were set before it was compared with measurements. Only its levels passed. The figures are HSE06's, mostly for Si, Ge and GaN, and no gate oxide or silicon nitride was checked.", "levels": "Passed in HSE06 and DD-r²SCAN, and missed in the other two. 55 of 57 were found, and missed by 0.13 eV on average (10% of the gap), and by up to 0.67. DD-r²SCAN's missed by 0.13, HISS's by 0.18 and r²SCAN's by 0.28. Differences within a host missed by 0.14 eV, which is 90% of their mean size, though those over 0.2 eV had the right sign in 93% of pairs. The only three in oxides (Ga₂O₃ and ZnO) were all about 0.4 eV too shallow (34 to 71% of their depth). HSE06's gaps of GaN and AlN are 8% too narrow, and the other hybrids' 5 to 16% too wide. Oxides' gaps may be further off.", "relaxation_energies": "Missed. 20 were too large by 0.17 eV on average (53% of the measured mean), as an offset and not a factor, and the other hybrids' were larger still. In GaN about 0.07 eV of that comes from how the measured ones are defined. Changes within a host were good to 28%, and those over 0.1 eV had the right sign in 96% of pairs. Ten phonon energies were 37% too low, largely as they leave out the ions beyond the cell.", "light": "Missed. All 16 energies were too low, by 0.45 eV on average (17%; DD-r²SCAN's missed by 12% and HISS's by 11%) and by up to 1.3 in ZnO, though changes over 0.2 eV within a host all had the right sign. Ten widths in GaN were within 11% on average, but their order was unreliable.", "cross_sections": "Missed badly. 30 of 44 got a value. The 16 that release under three times their relaxation energy were off by a median factor of 10, and by up to 10⁵. The other 14 were off by a median factor of about 6,000, and by up to 10¹⁰ or more, nearly all too low, as were all 7 at attractive centres.", "barriers": "Missed. The cross-sections' own had a value for only 11, which missed by 0.02 eV on average, or as much as their size. Of the 16 classical barriers on the curves, 8 were under 0.1 eV, and the rest were 0.12 to 2.3 eV. So a high barrier or a small cross-section here doesn't show that the real capture is slow."}, "known_error": "A random sample, of 69 levels of 25 defects, was repeated in HSE06 in a cell about twice as large, at one k-point. In gaps over 2 eV the levels moved by 0.3% of the gap on average, the relaxation energies by 1.5% of their mean and the barriers by 5% of theirs. In narrower gaps those were 1.3%, 7% and 27%, the last mostly in a few cases. Cross-sections typically moved under twofold, but at worst by over 10⁵ (in Ge). By the later, fuller set of those repeats, about one in nine distances between the minima, and one in seven Huang–Rhys factors, moved by 10% or more. Searching 26 crossings in all coordinates changed their barriers by about 20% of their mean, and lowered 5 by over 0.1 eV. In a small cell, VASP's HSE06 repeated 172 sums of the two relaxation energies to 0.3% of their mean in the wider gaps, and to 0.5% in the narrower. In one more it ended in another electronic state, and was 55% higher. A barrier that rests on an extended curve is rough. Searching 47 defects again, with three times the random moves, found a state that was over 0.1 eV lower at 5 of their 154 stable charges (3%), all in oxides.", "definitions": "Q is the mass-weighted distance along the straight line from the higher charge's minimum (x = 0) to the lower's (x = 1). A charge's relaxation energy is its energy at the other's structure above its own minimum. Its phonon energy is from the cell's curvature along Q about that minimum, and its Huang–Rhys factor counts the phonons in its relaxation. A barrier on the curves is the least classical energy at which the two states meet, with the carrier at its band's edge. Tunnelling or a crossing off the line can make a real activation energy far lower, and a repulsive centre's field adds to it. Marcus's is (released − λ)²/4λ, for the mean relaxation energy λ, where the two are within twofold. A capture is inverted if it releases more than the final charge's relaxation energy. Light's energies are vertical ones, between the level and that band's edge. They're given where they lie in the gap and both charges keep the carrier on the defect, and don't show that it glows. A width is at half height, for a Gaussian. It takes one vibration along the line for all those in the cell, and so is narrower than they would give wherever soft and stiff ones both take part. A cross-section is for direct capture by many phonons alone, into one final structure, and is the coefficient over √(3kT/m), with the density-of-states mass. It leaves out capture through excited or hydrogen-like states, other vibrations, Auger capture and light, so a real one can be far larger. The carrier is taken to be in its band, though many oxides trap holes by themselves. A host's atom between the sites, with an empty site beside it, has sometimes just swung aside by about 1 Å, with its bonds whole. A small v is a vacancy.", "notes_with_values_in_HSE06_unless_they_name_another_method": ["In this host HSE06 traps a hole with no defect, about 0.11 eV from its band's edge. So a defect binds one only by as much as its level is deeper than that.", "Some of these results are doubtful; see the notes after them."], "band_gap_eV": {"HSE06": 5.72, "DD-r²SCAN": 6.58, "HISS": 6.58, "r²SCAN": 4.59}, "level_above_valence_band_eV": {"HSE06": 5.42, "DD-r²SCAN": 5.84, "HISS": 6.13, "r²SCAN": 4.62}, "distance_between_the_minima_u½Å": {"HSE06": 2.53, "DD-r²SCAN": 2.6, "HISS": 2.69, "r²SCAN": 2.58}, "longest_move_of_an_atom_Å": {"HSE06": 0.18, "DD-r²SCAN": 0.19, "HISS": 0.18, "r²SCAN": 0.19}, "part_of_each_relaxation_energy_from_ions_beyond_the_cell_eV": 0.28, "states": [{"charge": 0, "net_spin_μB": 0, "structure_in_HSE06": "One Ni lies between the sites, with 4 O at 1.86 to 2.31 Å and 5 Hf at 2.58 to 2.73 Å.", "relaxation_energy_eV": {"HSE06": 1.16, "DD-r²SCAN": 1.25, "HISS": 1.3, "r²SCAN": 1.06}, "phonon_energy_meV": {"HSE06": 35, "DD-r²SCAN": 36, "HISS": 35, "r²SCAN": 34}, "Huang_Rhys_factor": {"HSE06": 28.0, "DD-r²SCAN": 30.0, "HISS": 32.0, "r²SCAN": 26.0}}, {"charge": -1, "net_spin_μB": 1, "structure_in_HSE06": "One Ni lies between the sites, with 4 O at 1.94 to 2.31 Å and 5 Hf at 2.56 to 2.71 Å.", "relaxation_is_a_rough_one_from_an_extended_curve_in": "HSE06, DD-r²SCAN, HISS and r²SCAN", "relaxation_energy_eV": {"HSE06": 0.84, "DD-r²SCAN": 0.98, "HISS": 1.01, "r²SCAN": 0.7}, "phonon_energy_meV": {"HSE06": 31, "DD-r²SCAN": 32, "HISS": 32, "r²SCAN": 25}, "Huang_Rhys_factor": {"HSE06": 22.0, "DD-r²SCAN": 25.0, "HISS": 26.0, "r²SCAN": 20.0}}], "electron_capture": {"reaction": "Ni_i(0) + e⁻ → Ni_i(-1)", "centre": "neutral", "energy_released_eV": {"HSE06": 0.3, "DD-r²SCAN": 0.74, "HISS": 0.44, "r²SCAN": -0.04}, "barrier_rests_on_an_extended_curve_in": "DD-r²SCAN and r²SCAN", "barrier_on_the_curves_eV": {"DD-r²SCAN": 0.02}, "Marcus's_barrier_eV": {"HSE06": 0.12, "DD-r²SCAN": 0.03, "HISS": 0.11, "r²SCAN": 0.24}, "absorbed_light_that_frees_the_carrier_eV": {"HSE06": 1.47, "DD-r²SCAN": 1.99, "HISS": 1.74, "r²SCAN": 1.02}, "direct_multiphonon_cross_section_at_300_K_cm²": {"HSE06": 8.2e-16, "DD-r²SCAN": 2.6e-14, "HISS": 1.4e-15, "r²SCAN": 8.2e-18}, "its_range_among_the_hybrids_in_decades": 1.5, "in_HSE06": {"coupling_eV_per_u½Å": 0.051, "coupling_taken_at": "Ni_i(-1)", "Sommerfeld_factor_at_300_K": 1.0, "coefficient_at_300_K_cm³_per_s": 7.7e-09, "cross_section_cm²": {"150 K": 2.7e-16, "450 K": 1.6e-15}, "its_activation_energy_near_300_K_eV": 0.04}}, "hole_capture": {"reaction": "Ni_i(-1) + h⁺ → Ni_i(0)", "centre": "attractive", "energy_released_eV": {"HSE06": 5.42, "DD-r²SCAN": 5.84, "HISS": 6.13, "r²SCAN": 4.62}, "barrier_on_the_curves_eV": {"HSE06": "over 2.5", "DD-r²SCAN": "over 2.5", "HISS": "over 2.5", "r²SCAN": "over 2.5"}, "Marcus's_barrier_eV": {"HSE06": "over 2.5", "DD-r²SCAN": "over 2.5", "HISS": "over 2.5", "r²SCAN": "over 2.5"}, "emitted_light_eV": {"HSE06": 4.25, "DD-r²SCAN": 4.59, "HISS": 4.83, "r²SCAN": 3.57}, "its_width_at_0_K_eV": {"HSE06": 0.55, "DD-r²SCAN": 0.56, "HISS": 0.57, "r²SCAN": 0.52}, "doubts_on_the_cross_section": "In HSE06 the capture releases over three times its relaxation energy, where one vibration gives far too little, and other routes usually take over. An attractive centre often captures much faster through its hydrogen-like states.", "direct_multiphonon_cross_section_at_300_K_cm²": {"HSE06": "under 1e-24", "DD-r²SCAN": "under 1e-24", "HISS": "under 1e-24", "r²SCAN": "under 1e-24"}, "in_HSE06": {"coupling_eV_per_u½Å": 0.0092, "coupling_taken_at": "Ni_i(-1)", "Sommerfeld_factor_at_300_K": 15.0}}, "agreement_between_methods": {"the_level_lies": {"in the gap's upper half": "HSE06, DD-r²SCAN and HISS", "outside the gap": "r²SCAN"}, "the_lower_barrier_on_the_curves_is": {"the electron's": "HSE06, DD-r²SCAN, HISS and r²SCAN"}, "the_electron's_capture_is": {"not inverted": "HSE06, DD-r²SCAN, HISS and r²SCAN"}, "the_hole's_capture_is": {"inverted": "HSE06, DD-r²SCAN, HISS and r²SCAN"}, "range_of_λ_among_the_hybrids_as_percent_of_its_mean": 14}, "atoms_in_HSE06": {"orbital_that_takes_the_carrier": "By Löwdin's projections at x = 0.5 and one k-point, which can make like atoms differ, it has 26% on Ni1 (mostly d), 16% on Hf1 (mostly d), 14% on Hf5 (mostly d) and 8% on Hf4 (mostly d), and 5% on the half of the atoms that is furthest from the defect.", "bonds_and_near_distances_that_change_most_Å_from_0_to_-1": ["O2–Ni1 1.919 → 2.141", "Hf5–Ni1 2.730 → 2.616", "Hf6–O2 2.205 → 2.105", "O6–Hf5 2.172 → 2.258", "O1–Ni1 1.864 → 1.945", "Hf3–Ni1 2.688 → 2.612"], "columns": "atom | place at x = 0, in Å from the defect's middle | move to x = 1, in Å | moments at x = 0 and 1, in μB | Bader charges likewise", "nearest_atoms": ["Ni1 | 0.00 0.00 0.00 | 0.08 -0.06 -0.03 | 0.00 0.65 | 0.21 -0.01", "O1 | 0.88 -1.29 -1.02 | 0.10 -0.08 -0.12 | 0.00 0.05 | -1.32 -1.32", "O2 | -1.44 0.90 0.90 | -0.07 0.12 0.03 | 0.00 0.06 | -1.38 -1.40", "O3 | 1.39 1.49 -0.07 | -0.03 -0.03 0.01 | 0.00 0.01 | -1.35 -1.35", "O4 | -1.06 1.07 -1.74 | 0.03 -0.01 0.01 | 0.00 0.00 | -1.41 -1.41", "Hf1 | -0.84 -0.59 2.37 | 0.00 0.01 -0.07 | 0.00 0.10 | 2.68 2.57", "Hf2 | -0.41 2.58 -0.31 | -0.02 -0.01 0.02 | 0.00 0.00 | 2.71 2.72", "Hf3 | 2.58 -0.11 -0.74 | 0.00 -0.02 -0.02 | 0.00 0.00 | 2.72 2.70", "Hf4 | -2.60 -0.15 -0.72 | 0.05 -0.01 0.04 | 0.00 0.01 | 2.71 2.65", "Hf5 | -0.45 -2.68 -0.21 | 0.01 0.07 0.05 | 0.00 0.03 | 2.70 2.56", "O5 | -2.12 -1.66 0.76 | -0.10 -0.01 0.03 | 0.00 0.01 | -1.41 -1.41", "Hf6 | -3.05 2.02 1.89 | -0.02 0.00 0.02 | 0.00 0.02 | 2.77 2.75", "O6 | -1.07 -4.17 -1.67 | -0.01 0.00 -0.01 | 0.00 0.00 | -1.41 -1.41"]}, "curves_in_HSE06": {"columns": "x | Q in u½Å | the cell's energy in eV above its own minimum, of Ni_i(0) | of Ni_i(-1). Brackets mark a point that the curve leaves out, as one charge's electrons are changing their state there or before it, and a dash one that wasn't obtained.", "points": ["-1.53 | -3.86 | 2.632 | (3.012)", "-1.15 | -2.92 | 1.423 | (1.821)", "-0.78 | -1.97 | 0.616 | (1.032)", "-0.39 | -0.99 | 0.150 | (0.579)", "0.00 | 0.00 | 0.000 | (0.432)", "0.25 | 0.63 | 0.058 | 0.333", "0.50 | 1.26 | 0.227 | 0.164", "0.75 | 1.90 | 0.502 | 0.043", "1.00 | 2.53 | 0.878 | 0.000", "1.46 | 3.68 | 1.810 | 0.155", "1.89 | 4.78 | 2.985 | 0.610", "2.34 | 5.91 | 4.467 | 1.406", "2.80 | 7.08 | 6.302 | 2.605"]}, "host_crystal": {"primitive_cell_Å": ["5.1136 0.0000 -0.0068", "0.0000 5.1816 0.0000", "-0.8647 0.0000 5.2237"], "supercell_matrix": [[-1, 2, -1], [1, 2, 1], [2, -1, -1]], "nearest_image_Å": 12.4, "means_over_directions_in_r²SCAN": {"optical_permittivity": 4.55, "static_permittivity": 17.6, "mean_longitudinal_optical_phonon_meV": 83}, "masses_of_one_band_and_valley_in_HSE06": {"electron": {"density_of_states": 1.6, "harmonic_mean": 1.3}, "hole": {"density_of_states": 3.1, "harmonic_mean": 2.7}}}, "notes_on_the_results": {"notes_with_values_in_HSE06_unless_they_name_another_method": ["At the other charge's structure Ni_i(0) has a lower electronic state than the one whose values are given: by 0.14 eV in DD-r²SCAN (net spin 0 μB) and 0.11 eV in HISS (net spin 0 μB).", "Ni_i(-1) is never the lowest charge (a negative U), by at least 0.15 eV: 0 and -2 are equal at 5.26 eV from the valence band's edge.", "In r²SCAN the level lies outside the gap, so one of the two charges would give up its carrier to a band."]}, "run_times": ["HSE06 relaxation and search for lower electronic states in our DFT code, 3 runs (145 atoms): 35 to 40 s each on one H100.", "HSE06 in our DFT code: both charges' relaxations, the points of both curves, and the searches for lower electronic states (145 atoms): 284 s on one H100.", "HSE06 relaxation of the perfect supercell, and band edges in the primitive cell, in our DFT code (144 atoms): 19 s on one H200.", "HSE06 electron–phonon couplings with the band edges in our DFT code (145 atoms): 128 s on one H100.", "DD-r²SCAN in our DFT code: both charges' relaxations, the points of both curves, and the searches for lower electronic states (145 atoms): 357 s on one H100.", "DD-r²SCAN relaxation of the perfect supercell, and band edges in the primitive cell, in our DFT code (144 atoms): 17 s on one H200.", "HISS in our DFT code: both charges' relaxations, the points of both curves, and the searches for lower electronic states (145 atoms): 370 s on one H100.", "HISS relaxation of the perfect supercell, and band edges in the primitive cell, in our DFT code (144 atoms): 49 s on one H200.", "r²SCAN in our DFT code: both charges' relaxations, the points of both curves, and the searches for lower electronic states (145 atoms): 2,036 s on 32 vCPUs (Intel Xeon).", "r²SCAN relaxation of the perfect supercell, and band edges in the primitive cell, in our DFT code (144 atoms): 20 s on 32 vCPUs (AMD EPYC)."]}